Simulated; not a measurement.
{"formula": "Ti3Ni3PdAs4", "space_group": "Pm", "property": "plasma frequency and Fermi velocity", "method": {"name": "r²SCAN", "program": "The DFT code and BoltzTraP2 26.3.1", "known_error": "In our tests on 28 metals, its plasma frequencies missed the measured ones by 13% in the median and were mostly too high, most of all in the magnets Fe and FeSn, at 1.7 and 2.6 times the measured."}, "notes": ["BoltzTraP2 interpolated the bands from 900 irreducible k-points. The sums over the Fermi surface are at 300 K, without spin–orbit coupling. The plasma frequency is Drude's, unscreened. All electrons are taken to have one mean free path λ, which isn't calculated. Correlations that make electrons heavier are left out."], "caution": "Some of these results are doubtful; see the notes after them.", "values": {"plasma_frequency_eV": 1.03, "rms_fermi_velocity_1e5_m_per_s": 1.72, "resistivity_times_mean_free_path_1e-16_ohm_m2": 85.5, "lowest_plasma_frequency_eV": 0.84, "highest_plasma_frequency_eV": 1.13, "resistivity_times_mean_free_path_along_best_axis_1e-16_ohm_m2": 65.7, "resistivity_times_mean_free_path_along_worst_axis_1e-16_ohm_m2": 134}, "structure": {"cell": {"a": 6.22, "b": 3.706, "c": 7.162, "beta": 90.94}, "sites": [["Ti", "1a", 0, 0, 0], ["Ti", "1a", 0.4915, 0, 0.1372], ["Ti", "1b", 0.5594, 0.5, 0.5046], ["Ni", "1a", 0.4003, 0, 0.7562], ["Ni", "1a", 0.8974, 0, 0.3732], ["Ni", "1b", 0.1797, 0.5, 0.2564], ["Pd", "1b", 0.6673, 0.5, 0.8792], ["As", "1a", 0.2708, 0, 0.4467], ["As", "1a", 0.8098, 0, 0.682], ["As", "1b", 0.2655, 0.5, 0.9279], ["As", "1b", 0.7907, 0.5, 0.2063]], "relaxed_in": "r²SCAN", "starting_structure": "a calculated one from the Open Quantum Materials Database"}, "ground_state": {"method": "r²SCAN", "program": "dft", "energy_above_hull_meV_per_atom": 22, "magnetic_order": "none"}, "notes_on_the_results": {"notes": ["The plasma frequency is 1.13 eV along b, 1.10 at 17° from [101] and 0.84 at 24° from a, with a root mean square of 1.03. On their own k-mesh, these sums have 0.21 states per eV and atom at the Fermi level.", "The resistivity times λ is 65.7 × 10⁻¹⁶ Ω m² along b, 80.4 at 16° from [101] and 134 at 24° from [10−1], with a harmonic mean of 85.5.", "In this method it has few carriers, whose number rests on a slight overlap of the bands, so these figures are only rough."]}, "run_times": {"this_property": ["r²SCAN single point with band energies, 5 runs (11 atoms, 280 k-points): from 19 s (bands at 342 k-points) to 70 s (bands at 900 k-points) on 16 vCPUs, summing to 3.4 min.", "BoltzTraP2, band interpolation and Boltzmann transport, 3 runs (11 atoms, 5 bands): from 2 s (130 irreducible k-points) to 4 s (900 irreducible k-points) on 4 vCPUs (Intel Xeon), summing to 9 s.", "Together these used 54 vCPU-minutes."]}}